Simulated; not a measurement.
{"formula": "Na3NiO3", "space_group": "P-1", "property": "band gap", "method": {"name": "HSE06, without phonons or spin–orbit coupling", "program": "dft", "known_error": "In our tests on 44 magnetic insulators of 3d metals, HSE06 missed the measured gap, mostly an edge of absorption, by 0.7 eV on average, and was usually too wide."}, "notes": ["Whether the gap is direct is judged in the zone of the magnetic cell, which is twice as large as the crystal's primitive cell and folds its bands.", "Excitations within a partly filled d shell can absorb light far below this gap.", "The remaining notes are on the crystal's structure and ground state.", "r²SCAN+U can choose the wrong magnetic order, or give one to a crystal that really has none."], "structure": {"cell": {"a": 5.712, "b": 5.816, "c": 6.288, "alpha": 64.71, "beta": 89.17, "gamma": 85.99}, "sites": [["Na", "2i", 0.0587, 0.2697, 0.4429], ["Na", "2i", 0.1397, 0.2638, 0.9836], ["Na", "2i", 0.4364, 0.7599, 0.7448], ["Ni", "2i", 0.3719, 0.6858, 0.3131], ["O", "2i", 0.2423, 0.5948, 0.102], ["O", "2i", 0.2556, 0.9668, 0.3465], ["O", "2i", 0.3067, 0.4189, 0.629]], "relaxed_in": "r²SCAN+U (U = 2.4 eV on Ni)", "starting_structure": "a calculated one from the Materials Project"}, "values": {"band_gap_eV": 3.17, "gap_type": "indirect, but nearly direct", "least_direct_gap_eV": 3.19, "sizes_of_the_largest_moments_within_atomic_spheres_μB": {"Ni": 1.92, "O": 0.33}}, "ground_state": {"method": "r²SCAN+U", "program": "dft", "energy_above_hull_meV_per_atom": 19, "band_gap_eV": 1.78, "magnetic_order": "antiferromagnetic"}, "run_times": {"this_property": ["HSE06 single point with band energies (28 atoms, 18 k-points, bands at 9 k-points, spin-polarised): 98 s on 16 vCPUs (Intel Xeon)."]}}